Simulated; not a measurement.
{"material": "amorphous B₀.₈La₀.₂O₁.₅ on 4H-SiC", "family": "amorphous insulators on GaN and silicon carbide", "design": {"channel": "4H-SiC", "host": "B", "guest": "La", "share": 0.2, "nitrogen": 0}, "what": "one periodic stack of amorphous B₀.₈La₀.₂O₁.₅ and 4H-SiC(0001), with two interfaces", "formula": "La9B37C120H24O81Si120", "method": "Quenched from the melt with the learned potential PET-MAD, and partly relaxed in r²SCAN with the channel's inner planes held. The barriers use this stack's line-up, HSE06 edges for the channel, and dielectric-dependent PBE0 edges for the vibrating glass. The channel is two mirrored halves, whose backs are capped with hydrogen and face each other across a gap.", "check_against_measurements": {"summary": "Barriers for holes were compared with 18 photoemission values from three groups, mostly of simple oxides on GaN. A change of insulator within one group's values was 0.63 eV off, against 1.03 eV for predicting no change, but among the metal oxides alone it was hardly better than predicting no change. Barriers for electrons failed the same check (1.6 eV off, no better than no change), and oxynitrides, the interface's own dipole and the other properties are unchecked.", "properties": {"barrier for holes": {"bar": "missed, with an error in a change of 0.63 eV, where 0.5 was allowed and predicting no change gives 1.03", "least_change_taken_as_resolved": "0.65 eV"}}, "failed": {"barrier for electrons": "an error in a change of 1.63 eV, against a bar of 0.50 and 1.60 for predicting no change"}}, "known_limit": "Against 12 measured cases on GaN and SiC, ten of this method's conduction edges were within about 0.8 eV, as often high as low. MgO's was about 3 eV too low, and that of an oxide of Al and Ti 1.5 eV too high. So a change in the barrier for electrons between insulators was no better than predicting none.", "caveats": ["By our own rule, a cell is partly crystallised if its cations' strongest Bragg peak is over half a perfect crystal's. Glassy ones have 0.15 to 0.4 of it, and some lie between.", "The hybrid's gaps of these glasses can miss those of real films by about 2 eV either way. Silica's is 9.9 eV against a measured 8.9 (Afanas'ev and Stesmans, 2000), and MgO's barriers on GaN are 2.3 eV for holes and 0.1 for electrons, against a measured 1.2 and 2.8 (Supardan and colleagues, 2019)."], "quench_ps": 13.8, "partly_crystallised": false, "strongest_bragg_peak_of_the_cations": 0.191, "barriers_ev": {"electrons": 1.806, "holes": 3.143}, "r2scan_gap_at_one_k_point_ev": 2.601, "largest_force_left_ev_angstrom": 0.078, "structure_from_learned_potential": {"lattice_angstrom": [[9.228, 5.328, 0.0], [-9.228, 5.328, 0.0], [0.0, 0.0, 46.915]], "sites_fractional": [["Si", 0.0024, 0.5011, 0.5868], ["Si", 0.1676, 0.8351, 0.5827], ["Si", 0.0007, 0.002, 0.5828], ["Si", 0.1643, 0.3294, 0.5834], ["Si", 0.3343, 0.6687, 0.5831], ["Si", 0.3268, 0.1675, 0.5832], ["Si", 0.5022, 0.5046, 0.5819], ["Si", 0.6654, 0.8288, 0.5846], ["Si", 0.4935, 0.9981, 0.5846], ["Si", 0.661, 0.3323, 0.5866], ["Si", 0.8264, 0.6654, 0.5848], ["Si", 0.8315, 0.1685, 0.5866], ["C", 0.1655, 0.6671, 0.5707], ["C", 0.3316, 0.0028, 0.5701], ["C", 0.1642, 0.1662, 0.5685], ["C", 0.3312, 0.499, 0.5707], ["C", 0.5015, 0.8359, 0.5709], ["C", 0.4969, 0.3328, 0.5711], ["C", 0.6668, 0.6676, 0.5686], ["C", 0.8313, 0.0002, 0.5721], ["C", 0.6625, 0.1659, 0.5724], ["C", 0.832, 0.499, 0.5729], ["C", 0.9973, 0.8313, 0.5716], ["C", 0.9991, 0.3341, 0.5716], ["Si", 0.1658, 0.6661, 0.5306], ["Si", 0.3333, 0.0008, 0.5301], ["Si", 0.1663, 0.1667, 0.5295], ["Si", 0.3326, 0.4997, 0.5303], ["Si", 0.5008, 0.8342, 0.5306], ["Si", 0.4998, 0.333, 0.5306], ["Si", 0.667, 0.6671, 0.5296], ["Si", 0.8327, 0.0003, 0.5311], ["Si", 0.666, 0.1666, 0.5315], ["Si", 0.833, 0.4994, 0.5316], ["Si", 0.9991, 0.8325, 0.5307], ["Si", 0.9995, 0.3335, 0.5311], ["C", 0.1667, 0.5, 0.5172], ["C", 0.3333, 0.8333, 0.5172], ["C", 0.1667, 1.0, 0.5172], ["C", 0.3333, 0.3333, 0.5172], ["C", 0.5, 0.6667, 0.5172], ["C", 0.5, 0.1667, 0.5172], ["C", 0.6667, 0.5, 0.5172], ["C", 0.8333, 0.8333, 0.5172], ["C", 0.6667, 1.0, 0.5172], ["C", 0.8333, 0.3333, 0.5172], ["C", 0.0, 0.6667, 0.5172], ["C", 0.0, 0.1667, 0.5172], ["Si", 0.1667, 0.5, 0.4768], ["Si", 0.3333, 0.8333, 0.4768], ["Si", 0.1667, 1.0, 0.4768], ["Si", 0.3333, 0.3333, 0.4768], ["Si", 0.5, 0.6667, 0.4768], ["Si", 0.5, 0.1667, 0.4768], ["Si", 0.6667, 0.5, 0.4768], ["Si", 0.8333, 0.8333, 0.4768], ["Si", 0.6667, 1.0, 0.4768], ["Si", 0.8333, 0.3333, 0.4768], ["Si", 0.0, 0.6667, 0.4768], ["Si", 0.0, 0.1667, 0.4768], ["C", 0.1667, 0.6667, 0.4633], ["C", 0.3333, 0.0, 0.4633], ["C", 0.1667, 0.1667, 0.4633], ["C", 0.3333, 0.5, 0.4633], ["C", 0.5, 0.8333, 0.4633], ["C", 0.5, 0.3333, 0.4633], ["C", 0.6667, 0.6667, 0.4633], ["C", 0.8333, 0.0, 0.4633], ["C", 0.6667, 0.1667, 0.4633], ["C", 0.8333, 0.5, 0.4633], ["C", 0.0, 0.8333, 0.4633], ["C", 0.0, 0.3333, 0.4633], ["Si", 0.1667, 0.6667, 0.4231], ["Si", 0.3333, 0.0, 0.4231], ["Si", 0.1667, 0.1667, 0.4231], ["Si", 0.3333, 0.5, 0.4231], ["Si", 0.5, 0.8333, 0.4231], ["Si", 0.5, 0.3333, 0.4231], ["Si", 0.6667, 0.6667, 0.4231], ["Si", 0.8333, 0.0, 0.4231], ["Si", 0.6667, 0.1667, 0.4231], ["Si", 0.8333, 0.5, 0.4231], ["Si", 0.0, 0.8333, 0.4231], ["Si", 0.0, 0.3333, 0.4231], ["C", 1.0, 0.5, 0.4098], ["C", 0.1667, 0.8333, 0.4098], ["C", 0.0, 0.0, 0.4098], ["C", 0.1667, 0.3333, 0.4098], ["C", 0.3333, 0.6667, 0.4098], ["C", 0.3333, 0.1667, 0.4098], ["C", 0.5, 0.5, 0.4098], ["C", 0.6667, 0.8333, 0.4098], ["C", 0.5, 1.0, 0.4098], ["C", 0.6667, 0.3333, 0.4098], ["C", 0.8333, 0.6667, 0.4098], ["C", 0.8333, 0.1667, 0.4098], ["Si", 1.0, 0.5, 0.3694], ["Si", 0.1667, 0.8333, 0.3694], ["Si", 0.0, 0.0, 0.3694], ["Si", 0.1667, 0.3333, 0.3694], ["Si", 0.3333, 0.6667, 0.3694], ["Si", 0.3333, 0.1667, 0.3694], ["Si", 0.5, 0.5, 0.3694], ["Si", 0.6667, 0.8333, 0.3694], ["Si", 0.5, 1.0, 0.3694], ["Si", 0.6667, 0.3333, 0.3694], ["Si", 0.8333, 0.6667, 0.3694], ["Si", 0.8333, 0.1667, 0.3694], ["C", 0.1667, 0.6667, 0.356], ["C", 0.3333, 0.0, 0.356], ["C", 0.1667, 0.1667, 0.356], ["C", 0.3333, 0.5, 0.356], ["C", 0.5, 0.8333, 0.356], ["C", 0.5, 0.3333, 0.356], ["C", 0.6667, 0.6667, 0.356], ["C", 0.8333, 0.0, 0.356], ["C", 0.6667, 0.1667, 0.356], ["C", 0.8333, 0.5, 0.356], ["C", 0.0, 0.8333, 0.356], ["C", 0.0, 0.3333, 0.356], ["H", 0.1667, 0.6667, 0.3332], ["H", 0.3333, 0.0, 0.3332], ["H", 0.1667, 0.1667, 0.3332], ["H", 0.3333, 0.5, 0.3332], ["H", 0.5, 0.8333, 0.3332], ["H", 0.5, 0.3333, 0.3332], ["H", 0.6667, 0.6667, 0.3332], ["H", 0.8333, 0.0, 0.3332], ["H", 0.6667, 0.1667, 0.3332], ["H", 0.8333, 0.5, 0.3332], ["H", 0.0, 0.8333, 0.3332], ["H", 0.0, 0.3333, 0.3332], ["Si", 0.0045, 0.5014, 0.0014], ["Si", 0.1624, 0.8342, 0.0016], ["Si", 0.0054, 0.0151, 0.9972], ["Si", 0.1637, 0.3323, 0.0002], ["Si", 0.3307, 0.6678, 0.0013], ["Si", 0.3352, 0.1651, 0.0011], ["Si", 0.4947, 0.4978, 0.0001], ["Si", 0.6689, 0.8333, 0.0003], ["Si", 0.4971, 0.0037, 0.0013], ["Si", 0.6667, 0.3372, 1.0], ["Si", 0.8305, 0.6744, 0.9999], ["Si", 0.8256, 0.1641, 0.0004], ["C", 0.1662, 0.6695, 0.0148], ["C", 0.3298, 0.9978, 0.0149], ["C", 0.1705, 0.1701, 0.0135], ["C", 0.3301, 0.5008, 0.0134], ["C", 0.501, 0.8358, 0.0122], ["C", 0.4994, 0.3346, 0.0136], ["C", 0.662, 0.6647, 0.0142], ["C", 0.834, 0.0017, 0.0129], ["C", 0.6637, 0.1695, 0.0142], ["C", 0.8364, 0.5061, 0.0118], ["C", 0.9984, 0.8409, 0.0122], ["C", 0.9955, 0.3309, 0.0136], ["Si", 0.1666, 0.6672, 0.0545], ["Si", 0.3325, 0.9995, 0.0544], ["Si", 0.1671, 0.1668, 0.0535], ["Si", 0.3327, 0.4998, 0.0537], ["Si", 0.5005, 0.8338, 0.0534], ["Si", 0.4998, 0.3336, 0.0537], ["Si", 0.6657, 0.666, 0.0539], ["Si", 0.8341, 0.0003, 0.0533], ["Si", 0.6662, 0.1673, 0.0539], ["Si", 0.8338, 0.5012, 0.0532], ["Si", 0.9995, 0.8355, 0.0532], ["Si", 0.9989, 0.3325, 0.0537], ["C", 0.1667, 0.5, 0.067], ["C", 0.3333, 0.8333, 0.067], ["C", 0.1667, 1.0, 0.067], ["C", 0.3333, 0.3333, 0.067], ["C", 0.5, 0.6667, 0.067], ["C", 0.5, 0.1667, 0.067], ["C", 0.6667, 0.5, 0.067], ["C", 0.8333, 0.8333, 0.067], ["C", 0.6667, 1.0, 0.067], ["C", 0.8333, 0.3333, 0.067], ["C", 0.0, 0.6667, 0.067], ["C", 0.0, 0.1667, 0.067], ["Si", 0.1667, 0.5, 0.1073], ["Si", 0.3333, 0.8333, 0.1073], ["Si", 0.1667, 1.0, 0.1073], ["Si", 0.3333, 0.3333, 0.1073], ["Si", 0.5, 0.6667, 0.1073], ["Si", 0.5, 0.1667, 0.1073], ["Si", 0.6667, 0.5, 0.1073], ["Si", 0.8333, 0.8333, 0.1073], ["Si", 0.6667, 1.0, 0.1073], ["Si", 0.8333, 0.3333, 0.1073], ["Si", 0.0, 0.6667, 0.1073], ["Si", 0.0, 0.1667, 0.1073], ["C", 0.1667, 0.6667, 0.1208], ["C", 0.3333, 0.0, 0.1208], ["C", 0.1667, 0.1667, 0.1208], ["C", 0.3333, 0.5, 0.1208], ["C", 0.5, 0.8333, 0.1208], ["C", 0.5, 0.3333, 0.1208], ["C", 0.6667, 0.6667, 0.1208], ["C", 0.8333, 0.0, 0.1208], ["C", 0.6667, 0.1667, 0.1208], ["C", 0.8333, 0.5, 0.1208], ["C", 0.0, 0.8333, 0.1208], ["C", 0.0, 0.3333, 0.1208], ["Si", 0.1667, 0.6667, 0.161], ["Si", 0.3333, 0.0, 0.161], ["Si", 0.1667, 0.1667, 0.161], ["Si", 0.3333, 0.5, 0.161], ["Si", 0.5, 0.8333, 0.161], ["Si", 0.5, 0.3333, 0.161], ["Si", 0.6667, 0.6667, 0.161], ["Si", 0.8333, 0.0, 0.161], ["Si", 0.6667, 0.1667, 0.161], ["Si", 0.8333, 0.5, 0.161], ["Si", 0.0, 0.8333, 0.161], ["Si", 0.0, 0.3333, 0.161], ["C", 1.0, 0.5, 0.1743], ["C", 0.1667, 0.8333, 0.1743], ["C", 0.0, 0.0, 0.1743], ["C", 0.1667, 0.3333, 0.1743], ["C", 0.3333, 0.6667, 0.1743], ["C", 0.3333, 0.1667, 0.1743], ["C", 0.5, 0.5, 0.1743], ["C", 0.6667, 0.8333, 0.1743], ["C", 0.5, 1.0, 0.1743], ["C", 0.6667, 0.3333, 0.1743], ["C", 0.8333, 0.6667, 0.1743], ["C", 0.8333, 0.1667, 0.1743], ["Si", 1.0, 0.5, 0.2147], ["Si", 0.1667, 0.8333, 0.2147], ["Si", 0.0, 0.0, 0.2147], ["Si", 0.1667, 0.3333, 0.2147], ["Si", 0.3333, 0.6667, 0.2147], ["Si", 0.3333, 0.1667, 0.2147], ["Si", 0.5, 0.5, 0.2147], ["Si", 0.6667, 0.8333, 0.2147], ["Si", 0.5, 1.0, 0.2147], ["Si", 0.6667, 0.3333, 0.2147], ["Si", 0.8333, 0.6667, 0.2147], ["Si", 0.8333, 0.1667, 0.2147], ["C", 0.1667, 0.6667, 0.2281], ["C", 0.3333, 0.0, 0.2281], ["C", 0.1667, 0.1667, 0.2281], ["C", 0.3333, 0.5, 0.2281], ["C", 0.5, 0.8333, 0.2281], ["C", 0.5, 0.3333, 0.2281], ["C", 0.6667, 0.6667, 0.2281], ["C", 0.8333, 0.0, 0.2281], ["C", 0.6667, 0.1667, 0.2281], ["C", 0.8333, 0.5, 0.2281], ["C", 0.0, 0.8333, 0.2281], ["C", 0.0, 0.3333, 0.2281], ["H", 0.1667, 0.6667, 0.2509], ["H", 0.3333, 0.0, 0.2509], ["H", 0.1667, 0.1667, 0.2509], ["H", 0.3333, 0.5, 0.2509], ["H", 0.5, 0.8333, 0.2509], ["H", 0.5, 0.3333, 0.2509], ["H", 0.6667, 0.6667, 0.2509], ["H", 0.8333, 0.0, 0.2509], ["H", 0.6667, 0.1667, 0.2509], ["H", 0.8333, 0.5, 0.2509], ["H", 0.0, 0.8333, 0.2509], ["H", 0.0, 0.3333, 0.2509], ["B", 0.3224, 0.8935, 0.6319], ["O", 0.0503, 0.5764, 0.6848], ["La", 0.9579, 0.4322, 0.9067], ["O", 0.461, 0.2422, 0.7695], ["La", 0.0691, 0.6844, 0.7756], ["O", 0.1534, 0.5677, 0.8673], ["O", 0.1366, 0.9905, 0.7081], ["O", 0.0719, 0.9568, 0.8527], ["O", 0.5763, 0.342, 0.9199], ["O", 0.2768, 0.6104, 0.7727], ["O", 0.1825, 0.3994, 0.8932], ["O", 0.034, 0.0262, 0.6173], ["B", 0.9926, 0.9757, 0.7662], ["O", 0.7253, 0.7036, 0.8089], ["O", 0.6283, 0.6323, 0.6582], ["B", 0.8281, 0.1678, 0.9383], ["B", 0.1303, 0.6491, 0.8458], ["B", 0.7283, 0.4305, 0.8499], ["O", 0.7985, 0.0282, 0.72], ["B", 0.7122, 0.7218, 0.953], ["O", 0.1201, 0.3615, 0.7818], ["O", 0.4373, 0.6159, 0.7377], ["O", 0.1802, 0.3904, 0.8419], ["O", 0.2818, 0.0572, 0.883], ["O", 0.4432, 0.1562, 0.6832], ["B", 0.5014, 0.5254, 0.9371], ["O", 0.6456, 0.3309, 0.6214], ["B", 0.1394, 0.7953, 0.9385], ["O", 0.7988, 0.3882, 0.8688], ["O", 0.6598, 0.3358, 0.9659], ["O", 0.2294, 0.2108, 0.8583], ["O", 0.1016, 0.9472, 0.7587], ["B", 0.0489, 0.8243, 0.8432], ["B", 0.1639, 0.3605, 0.6975], ["O", 0.1544, 0.8313, 0.9664], ["O", 0.0436, 0.2898, 0.6777], ["B", 0.8352, 0.6527, 0.8136], ["O", 0.1212, 0.3772, 0.7239], ["O", 0.7912, 0.1448, 0.9665], ["O", 0.8721, 0.2604, 0.7415], ["B", 0.7909, 0.1138, 0.741], ["O", 0.34, 0.6758, 0.6171], ["O", 0.3965, 0.4661, 0.9168], ["O", 0.2988, 0.1697, 0.6187], ["B", 0.7409, 0.8006, 0.7887], ["O", 0.7007, 0.0944, 0.6814], ["O", 0.1676, 0.3002, 0.6183], ["B", 0.2536, 0.9908, 0.9091], ["O", 0.2997, 0.8536, 0.6599], ["O", 0.3784, 0.0345, 0.9248], ["O", 0.8952, 0.0374, 0.6742], ["B", 0.1842, 0.4564, 0.8669], ["O", 0.1503, 0.3215, 0.9661], ["B", 0.0247, 0.1565, 0.6689], ["O", 0.6326, 0.6433, 0.93], ["O", 0.4623, 0.8392, 0.754], ["B", 0.6622, 0.6662, 0.6283], ["O", 0.0147, 0.5044, 0.6216], ["B", 0.1572, 0.1623, 0.6269], ["B", 0.598, 0.9062, 0.7668], ["B", 0.3899, 0.6849, 0.7544], ["O", 0.0438, 0.5145, 0.9668], ["O", 0.6263, 0.8235, 0.7847], ["O", 0.1421, 0.1488, 0.6582], ["O", 0.0184, 0.1158, 0.768], ["B", 0.2601, 0.4787, 0.7842], ["O", 0.4782, 0.4849, 0.9655], ["B", 0.089, 0.2232, 0.7876], ["O", 0.8263, 0.4948, 0.9312], ["O", 0.3701, 0.4709, 0.7952], ["O", 0.5281, 0.5287, 0.6164], ["O", 0.4553, 0.9779, 0.6195], ["B", 0.1769, 0.2623, 0.8374], ["O", 0.1259, 0.8794, 0.9179], ["B", 0.4039, 0.0684, 0.9537], ["La", 0.5593, 0.4306, 0.7992], ["La", 0.5704, 0.1974, 0.8877], ["O", 0.3462, 0.1427, 0.9665], ["O", 0.8483, 0.7299, 0.6852], ["O", 0.1009, 0.7509, 0.8585], ["La", 0.2429, 0.5855, 0.6572], ["O", 0.2972, 0.4158, 0.6873], ["O", 0.8309, 0.1803, 0.6206], ["B", 0.7929, 0.0547, 0.691], ["O", 0.6622, 0.795, 0.6188], ["B", 0.1882, 0.9946, 0.7336], ["O", 0.8604, 0.8619, 0.7715], ["O", 0.6911, 0.05, 0.7624], ["B", 0.0815, 0.1963, 0.9468], ["O", 0.5727, 0.2206, 0.727], ["O", 0.6222, 0.654, 0.7074], ["O", 0.1802, 0.7475, 0.7231], ["B", 0.9972, 0.3766, 0.733], ["O", 0.1889, 0.8493, 0.618], ["O", 0.1927, 0.2246, 0.9249], ["B", 0.0821, 0.6178, 0.7123], ["O", 0.3349, 0.0384, 0.7387], ["O", 0.9651, 0.2034, 0.9304], ["B", 0.6904, 0.3969, 0.9386], ["B", 0.2589, 0.3562, 0.9124], ["O", 0.5858, 0.3278, 0.8434], ["O", 0.7994, 0.6705, 0.6195], ["B", 0.1731, 0.6161, 0.9552], ["B", 0.1884, 0.0708, 0.8642], ["O", 0.1396, 0.6346, 0.8184], ["La", 0.8228, 0.335, 0.6532], ["O", 0.1574, 0.6803, 0.9303], ["O", 0.0223, 0.0567, 0.9632], ["O", 0.4801, 0.0132, 0.9666], ["La", 0.0533, 0.8711, 0.6649], ["O", 0.1248, 0.1851, 0.813], ["O", 0.6754, 0.8165, 0.9655], ["O", 0.6604, 0.3772, 0.6852], ["O", 0.7463, 0.1858, 0.918], ["O", 0.7864, 0.5681, 0.8397], ["B", 0.5626, 0.2541, 0.6984], ["B", 0.5007, 0.6642, 0.7107], ["La", 0.4367, 0.9414, 0.7018], ["O", 0.3062, 0.6623, 0.9661], ["O", 0.8294, 0.5684, 0.7894], ["O", 0.4475, 0.7263, 0.6928], ["O", 0.8135, 0.6948, 0.9655], ["B", 0.4562, 0.173, 0.746], ["B", 0.7063, 0.6769, 0.6834], ["O", 0.0023, 0.5086, 0.7342], ["La", 0.4621, 0.3554, 0.6551], ["O", 0.9812, 0.7796, 0.8174]]}, "structure_after_r2scan": {"lattice_angstrom": [[9.228, 5.328, 0.0], [-9.228, 5.328, 0.0], [0.0, 0.0, 46.915]], "sites_fractional": [["Si", 0.0037, 0.4995, 0.5864], ["Si", 0.1689, 0.8336, 0.582], ["Si", 0.0023, 0.0011, 0.5826], ["Si", 0.1656, 0.3279, 0.5833], ["Si", 0.3352, 0.6684, 0.5823], ["Si", 0.3293, 0.1663, 0.5824], ["Si", 0.5032, 0.503, 0.5818], ["Si", 0.6663, 0.8273, 0.5846], ["Si", 0.4951, 0.9967, 0.5841], ["Si", 0.664, 0.3315, 0.5864], ["Si", 0.8287, 0.6649, 0.5843], ["Si", 0.8324, 0.166, 0.5861], ["C", 0.1659, 0.6656, 0.5703], ["C", 0.333, 0.0016, 0.5697], ["C", 0.1658, 0.1655, 0.5684], ["C", 0.3322, 0.4981, 0.5708], ["C", 0.5033, 0.8349, 0.5706], ["C", 0.4992, 0.3321, 0.5711], ["C", 0.6676, 0.6663, 0.5685], ["C", 0.8324, 0.9984, 0.572], ["C", 0.664, 0.1648, 0.5723], ["C", 0.8337, 0.4985, 0.5728], ["C", 0.999, 0.8309, 0.5714], ["C", 0.0002, 0.3323, 0.5716], ["Si", 0.1657, 0.6657, 0.5304], ["Si", 0.3336, 0.0007, 0.53], ["Si", 0.1664, 0.1666, 0.5294], ["Si", 0.3327, 0.4993, 0.5303], ["Si", 0.5014, 0.8342, 0.5305], ["Si", 0.5003, 0.3329, 0.5305], ["Si", 0.6671, 0.6668, 0.5296], ["Si", 0.8327, 0.9998, 0.5311], ["Si", 0.6661, 0.1663, 0.5314], ["Si", 0.8334, 0.4994, 0.5315], ["Si", 0.9994, 0.8323, 0.5305], ["Si", 0.9999, 0.3332, 0.5311], ["C", 0.1667, 0.5, 0.5172], ["C", 0.3333, 0.8333, 0.5172], ["C", 0.1667, 1.0, 0.5172], ["C", 0.3333, 0.3333, 0.5172], ["C", 0.5, 0.6667, 0.5172], ["C", 0.5, 0.1667, 0.5172], ["C", 0.6667, 0.5, 0.5172], ["C", 0.8333, 0.8333, 0.5172], ["C", 0.6667, 1.0, 0.5172], ["C", 0.8333, 0.3333, 0.5172], ["C", 0.0, 0.6667, 0.5172], ["C", 0.0, 0.1667, 0.5172], ["Si", 0.1667, 0.5, 0.4768], ["Si", 0.3333, 0.8333, 0.4768], ["Si", 0.1667, 1.0, 0.4768], ["Si", 0.3333, 0.3333, 0.4768], ["Si", 0.5, 0.6667, 0.4768], ["Si", 0.5, 0.1667, 0.4768], ["Si", 0.6667, 0.5, 0.4768], ["Si", 0.8333, 0.8333, 0.4768], ["Si", 0.6667, 1.0, 0.4768], ["Si", 0.8333, 0.3333, 0.4768], ["Si", 0.0, 0.6667, 0.4768], ["Si", 0.0, 0.1667, 0.4768], ["C", 0.1667, 0.6667, 0.4633], ["C", 0.3333, 0.0, 0.4633], ["C", 0.1667, 0.1667, 0.4633], ["C", 0.3333, 0.5, 0.4633], ["C", 0.5, 0.8333, 0.4633], ["C", 0.5, 0.3333, 0.4633], ["C", 0.6667, 0.6667, 0.4633], ["C", 0.8333, 0.0, 0.4633], ["C", 0.6667, 0.1667, 0.4633], ["C", 0.8333, 0.5, 0.4633], ["C", 0.0, 0.8333, 0.4633], ["C", 0.0, 0.3333, 0.4633], ["Si", 0.1667, 0.6667, 0.4231], ["Si", 0.3333, 0.0, 0.4231], ["Si", 0.1667, 0.1667, 0.4231], ["Si", 0.3333, 0.5, 0.4231], ["Si", 0.5, 0.8333, 0.4231], ["Si", 0.5, 0.3333, 0.4231], ["Si", 0.6667, 0.6667, 0.4231], ["Si", 0.8333, 0.0, 0.4231], ["Si", 0.6667, 0.1667, 0.4231], ["Si", 0.8333, 0.5, 0.4231], ["Si", 0.0, 0.8333, 0.4231], ["Si", 0.0, 0.3333, 0.4231], ["C", 1.0, 0.5, 0.4098], ["C", 0.1667, 0.8333, 0.4098], ["C", 0.0, 0.0, 0.4098], ["C", 0.1667, 0.3333, 0.4098], ["C", 0.3333, 0.6667, 0.4098], ["C", 0.3333, 0.1667, 0.4098], ["C", 0.5, 0.5, 0.4098], ["C", 0.6667, 0.8333, 0.4098], ["C", 0.5, 1.0, 0.4098], ["C", 0.6667, 0.3333, 0.4098], ["C", 0.8333, 0.6667, 0.4098], ["C", 0.8333, 0.1667, 0.4098], ["Si", 1.0, 0.5, 0.3694], ["Si", 0.1667, 0.8333, 0.3694], ["Si", 0.0, 0.0, 0.3694], ["Si", 0.1667, 0.3333, 0.3694], ["Si", 0.3333, 0.6667, 0.3694], ["Si", 0.3333, 0.1667, 0.3694], ["Si", 0.5, 0.5, 0.3694], ["Si", 0.6667, 0.8333, 0.3694], ["Si", 0.5, 1.0, 0.3694], ["Si", 0.6667, 0.3333, 0.3694], ["Si", 0.8333, 0.6667, 0.3694], ["Si", 0.8333, 0.1667, 0.3694], ["C", 0.1667, 0.6667, 0.356], ["C", 0.3333, 0.0, 0.356], ["C", 0.1667, 0.1667, 0.356], ["C", 0.3333, 0.5, 0.356], ["C", 0.5, 0.8333, 0.356], ["C", 0.5, 0.3333, 0.356], ["C", 0.6667, 0.6667, 0.356], ["C", 0.8333, 0.0, 0.356], ["C", 0.6667, 0.1667, 0.356], ["C", 0.8333, 0.5, 0.356], ["C", 0.0, 0.8333, 0.356], ["C", 0.0, 0.3333, 0.356], ["H", 0.1667, 0.6667, 0.3332], ["H", 0.3333, 0.0, 0.3332], ["H", 0.1667, 0.1667, 0.3332], ["H", 0.3333, 0.5, 0.3332], ["H", 0.5, 0.8333, 0.3332], ["H", 0.5, 0.3333, 0.3332], ["H", 0.6667, 0.6667, 0.3332], ["H", 0.8333, 0.0, 0.3332], ["H", 0.6667, 0.1667, 0.3332], ["H", 0.8333, 0.5, 0.3332], ["H", 0.0, 0.8333, 0.3332], ["H", 0.0, 0.3333, 0.3332], ["Si", 0.0058, 0.5001, 0.0013], ["Si", 0.1638, 0.8332, 0.0014], ["Si", 0.0063, 0.0118, 0.9976], ["Si", 0.1647, 0.3301, 0.9998], ["Si", 0.3326, 0.6667, 0.0014], ["Si", 0.3371, 0.1642, 0.0009], ["Si", 0.4956, 0.4963, 0.0001], ["Si", 0.6703, 0.8323, 0.0002], ["Si", 0.4992, 0.0026, 0.0015], ["Si", 0.6685, 0.3364, 0.9997], ["Si", 0.8314, 0.672, 0.9999], ["Si", 0.8274, 0.163, 0.0005], ["C", 0.1675, 0.6688, 0.0147], ["C", 0.3309, 0.9966, 0.0148], ["C", 0.1719, 0.1687, 0.0135], ["C", 0.3309, 0.4993, 0.0132], ["C", 0.5025, 0.8347, 0.0123], ["C", 0.5011, 0.3337, 0.0134], ["C", 0.663, 0.6635, 0.0141], ["C", 0.835, 0.0004, 0.013], ["C", 0.6656, 0.169, 0.014], ["C", 0.8376, 0.5048, 0.0118], ["C", 0.9993, 0.8386, 0.0122], ["C", 0.9971, 0.33, 0.0134], ["Si", 0.1667, 0.6672, 0.0543], ["Si", 0.3325, 0.9992, 0.0543], ["Si", 0.1675, 0.1667, 0.0535], ["Si", 0.3327, 0.4994, 0.0536], ["Si", 0.5007, 0.8335, 0.0535], ["Si", 0.5, 0.3333, 0.0536], ["Si", 0.6658, 0.6657, 0.0538], ["Si", 0.8341, 0.9999, 0.0533], ["Si", 0.6664, 0.1673, 0.0539], ["Si", 0.8341, 0.501, 0.0532], ["Si", 0.9996, 0.835, 0.0532], ["Si", 0.9991, 0.3322, 0.0537], ["C", 0.1667, 0.5, 0.067], ["C", 0.3333, 0.8333, 0.067], ["C", 0.1667, 1.0, 0.067], ["C", 0.3333, 0.3333, 0.067], ["C", 0.5, 0.6667, 0.067], ["C", 0.5, 0.1667, 0.067], ["C", 0.6667, 0.5, 0.067], ["C", 0.8333, 0.8333, 0.067], ["C", 0.6667, 1.0, 0.067], ["C", 0.8333, 0.3333, 0.067], ["C", 0.0, 0.6667, 0.067], ["C", 0.0, 0.1667, 0.067], ["Si", 0.1667, 0.5, 0.1073], ["Si", 0.3333, 0.8333, 0.1073], ["Si", 0.1667, 1.0, 0.1073], ["Si", 0.3333, 0.3333, 0.1073], ["Si", 0.5, 0.6667, 0.1073], ["Si", 0.5, 0.1667, 0.1073], ["Si", 0.6667, 0.5, 0.1073], ["Si", 0.8333, 0.8333, 0.1073], ["Si", 0.6667, 1.0, 0.1073], ["Si", 0.8333, 0.3333, 0.1073], ["Si", 0.0, 0.6667, 0.1073], ["Si", 0.0, 0.1667, 0.1073], ["C", 0.1667, 0.6667, 0.1208], ["C", 0.3333, 0.0, 0.1208], ["C", 0.1667, 0.1667, 0.1208], ["C", 0.3333, 0.5, 0.1208], ["C", 0.5, 0.8333, 0.1208], ["C", 0.5, 0.3333, 0.1208], ["C", 0.6667, 0.6667, 0.1208], ["C", 0.8333, 0.0, 0.1208], ["C", 0.6667, 0.1667, 0.1208], ["C", 0.8333, 0.5, 0.1208], ["C", 0.0, 0.8333, 0.1208], ["C", 0.0, 0.3333, 0.1208], ["Si", 0.1667, 0.6667, 0.161], ["Si", 0.3333, 0.0, 0.161], ["Si", 0.1667, 0.1667, 0.161], ["Si", 0.3333, 0.5, 0.161], ["Si", 0.5, 0.8333, 0.161], ["Si", 0.5, 0.3333, 0.161], ["Si", 0.6667, 0.6667, 0.161], ["Si", 0.8333, 0.0, 0.161], ["Si", 0.6667, 0.1667, 0.161], ["Si", 0.8333, 0.5, 0.161], ["Si", 0.0, 0.8333, 0.161], ["Si", 0.0, 0.3333, 0.161], ["C", 1.0, 0.5, 0.1743], ["C", 0.1667, 0.8333, 0.1743], ["C", 0.0, 0.0, 0.1743], ["C", 0.1667, 0.3333, 0.1743], ["C", 0.3333, 0.6667, 0.1743], ["C", 0.3333, 0.1667, 0.1743], ["C", 0.5, 0.5, 0.1743], ["C", 0.6667, 0.8333, 0.1743], ["C", 0.5, 1.0, 0.1743], ["C", 0.6667, 0.3333, 0.1743], ["C", 0.8333, 0.6667, 0.1743], ["C", 0.8333, 0.1667, 0.1743], ["Si", 1.0, 0.5, 0.2147], ["Si", 0.1667, 0.8333, 0.2147], ["Si", 0.0, 0.0, 0.2147], ["Si", 0.1667, 0.3333, 0.2147], ["Si", 0.3333, 0.6667, 0.2147], ["Si", 0.3333, 0.1667, 0.2147], ["Si", 0.5, 0.5, 0.2147], ["Si", 0.6667, 0.8333, 0.2147], ["Si", 0.5, 1.0, 0.2147], ["Si", 0.6667, 0.3333, 0.2147], ["Si", 0.8333, 0.6667, 0.2147], ["Si", 0.8333, 0.1667, 0.2147], ["C", 0.1667, 0.6667, 0.2281], ["C", 0.3333, 0.0, 0.2281], ["C", 0.1667, 0.1667, 0.2281], ["C", 0.3333, 0.5, 0.2281], ["C", 0.5, 0.8333, 0.2281], ["C", 0.5, 0.3333, 0.2281], ["C", 0.6667, 0.6667, 0.2281], ["C", 0.8333, 0.0, 0.2281], ["C", 0.6667, 0.1667, 0.2281], ["C", 0.8333, 0.5, 0.2281], ["C", 0.0, 0.8333, 0.2281], ["C", 0.0, 0.3333, 0.2281], ["H", 0.1667, 0.6667, 0.2509], ["H", 0.3333, 0.0, 0.2509], ["H", 0.1667, 0.1667, 0.2509], ["H", 0.3333, 0.5, 0.2509], ["H", 0.5, 0.8333, 0.2509], ["H", 0.5, 0.3333, 0.2509], ["H", 0.6667, 0.6667, 0.2509], ["H", 0.8333, 0.0, 0.2509], ["H", 0.6667, 0.1667, 0.2509], ["H", 0.8333, 0.5, 0.2509], ["H", 0.0, 0.8333, 0.2509], ["H", 0.0, 0.3333, 0.2509], ["B", 0.3253, 0.8846, 0.6311], ["O", 0.0713, 0.5625, 0.6857], ["La", 0.9722, 0.4261, 0.9083], ["O", 0.4694, 0.2205, 0.7708], ["La", 0.0952, 0.6648, 0.7752], ["O", 0.1677, 0.5566, 0.868], ["O", 0.1607, 0.9607, 0.7047], ["O", 0.0964, 0.9505, 0.8499], ["O", 0.5844, 0.3369, 0.9188], ["O", 0.3151, 0.6122, 0.775], ["O", 0.1855, 0.3794, 0.8927], ["O", 0.0392, 0.0254, 0.617], ["B", 0.0278, 0.9738, 0.7665], ["O", 0.7607, 0.6968, 0.81], ["O", 0.6356, 0.6267, 0.6581], ["B", 0.8325, 0.1606, 0.9385], ["B", 0.1542, 0.6388, 0.8454], ["B", 0.7619, 0.4247, 0.8493], ["O", 0.8151, 0.0189, 0.7214], ["B", 0.7124, 0.7174, 0.9531], ["O", 0.1602, 0.3605, 0.7805], ["O", 0.4329, 0.5983, 0.7341], ["O", 0.1972, 0.3831, 0.8415], ["O", 0.2981, 0.0493, 0.8821], ["O", 0.4598, 0.1486, 0.6825], ["B", 0.5028, 0.5195, 0.9371], ["O", 0.6531, 0.329, 0.6214], ["B", 0.1448, 0.7951, 0.9382], ["O", 0.8215, 0.3754, 0.8693], ["O", 0.6655, 0.3372, 0.9655], ["O", 0.2442, 0.2034, 0.8584], ["O", 0.0965, 0.9065, 0.7545], ["B", 0.0838, 0.8213, 0.8409], ["B", 0.1809, 0.3501, 0.6965], ["O", 0.1566, 0.8303, 0.9661], ["O", 0.0572, 0.2855, 0.677], ["B", 0.8687, 0.6453, 0.813], ["O", 0.1385, 0.351, 0.7236], ["O", 0.7966, 0.1436, 0.9666], ["O", 0.9019, 0.2452, 0.7462], ["B", 0.815, 0.1, 0.744], ["O", 0.3411, 0.6818, 0.6163], ["O", 0.3995, 0.4543, 0.9166], ["O", 0.3043, 0.1698, 0.618], ["B", 0.7724, 0.7986, 0.7914], ["O", 0.7145, 0.0864, 0.6834], ["O", 0.1714, 0.2989, 0.6184], ["B", 0.2651, 0.9882, 0.9088], ["O", 0.3024, 0.8429, 0.6589], ["O", 0.387, 0.0338, 0.925], ["O", 0.9084, 0.0313, 0.6751], ["B", 0.1935, 0.4421, 0.8669], ["O", 0.1518, 0.3157, 0.9656], ["B", 0.0361, 0.1509, 0.669], ["O", 0.6324, 0.6388, 0.93], ["O", 0.4958, 0.8312, 0.7525], ["B", 0.6654, 0.6638, 0.6281], ["O", 0.0156, 0.4994, 0.6213], ["B", 0.1644, 0.1613, 0.6265], ["B", 0.6243, 0.8886, 0.7676], ["B", 0.4128, 0.6776, 0.7535], ["O", 0.0486, 0.5138, 0.9666], ["O", 0.6448, 0.7956, 0.7842], ["O", 0.1518, 0.1424, 0.6579], ["O", 0.0907, 0.1225, 0.7646], ["B", 0.2973, 0.4785, 0.7852], ["O", 0.4789, 0.4818, 0.9655], ["B", 0.1339, 0.2231, 0.7857], ["O", 0.8327, 0.4879, 0.9298], ["O", 0.4054, 0.4675, 0.7962], ["O", 0.5302, 0.5257, 0.6164], ["O", 0.4577, 0.976, 0.619], ["B", 0.1973, 0.2569, 0.8369], ["O", 0.1348, 0.879, 0.917], ["B", 0.4094, 0.0675, 0.9539], ["La", 0.5905, 0.4212, 0.7972], ["La", 0.5855, 0.1927, 0.8872], ["O", 0.352, 0.1427, 0.9663], ["O", 0.857, 0.7171, 0.6842], ["O", 0.1441, 0.7562, 0.8563], ["La", 0.2509, 0.5712, 0.655], ["O", 0.3128, 0.4075, 0.6855], ["O", 0.832, 0.1741, 0.6203], ["B", 0.8072, 0.0469, 0.6927], ["O", 0.6633, 0.7919, 0.6188], ["B", 0.1981, 0.9647, 0.7314], ["O", 0.8971, 0.8987, 0.7788], ["O", 0.7214, 0.0329, 0.7661], ["B", 0.0845, 0.1865, 0.9471], ["O", 0.5796, 0.2091, 0.7275], ["O", 0.633, 0.6501, 0.707], ["O", 0.2062, 0.7262, 0.7249], ["B", 0.0219, 0.3569, 0.7345], ["O", 0.1916, 0.8457, 0.6174], ["O", 0.1959, 0.2111, 0.9254], ["B", 0.1061, 0.5994, 0.7131], ["O", 0.3439, 0.0187, 0.7395], ["O", 0.9681, 0.1924, 0.9302], ["B", 0.6966, 0.3927, 0.9378], ["B", 0.2628, 0.3417, 0.9126], ["O", 0.62, 0.3283, 0.8415], ["O", 0.8044, 0.672, 0.6191], ["B", 0.178, 0.6174, 0.9555], ["B", 0.2065, 0.0633, 0.8631], ["O", 0.1571, 0.6112, 0.8184], ["La", 0.831, 0.3257, 0.6532], ["O", 0.1629, 0.6797, 0.9302], ["O", 0.0249, 0.0492, 0.9634], ["O", 0.4845, 0.0117, 0.9668], ["La", 0.0521, 0.8621, 0.661], ["O", 0.1523, 0.181, 0.8123], ["O", 0.6778, 0.814, 0.9653], ["O", 0.673, 0.3702, 0.6862], ["O", 0.7516, 0.1783, 0.918], ["O", 0.8357, 0.5627, 0.8392], ["B", 0.5743, 0.2453, 0.6988], ["B", 0.5064, 0.6533, 0.7083], ["La", 0.4436, 0.9296, 0.6999], ["O", 0.3108, 0.6623, 0.9661], ["O", 0.8549, 0.561, 0.788], ["O", 0.4573, 0.7163, 0.6898], ["O", 0.8132, 0.689, 0.9653], ["B", 0.4634, 0.1543, 0.7468], ["B", 0.7159, 0.6692, 0.6829], ["O", 0.0255, 0.4879, 0.7344], ["La", 0.4769, 0.3477, 0.6543], ["O", 0.0177, 0.7719, 0.8151]]}, "definitions": "The barrier for holes is the channel's valence edge less the insulator's, and that for electrons is the insulator's conduction edge less the channel's. By our own rule, the glass's valence edge passes over one filled level for every 20 anions, which in oxides usually puts it 0.2 to 0.7 eV under the highest, and with nitrogen can put it further. Its conduction edge passes over up to as many empty levels that are spread over fewer than ten atoms.", "run_times": ["r²SCAN and HSE06 on the channel's crystal (8 atoms): 8 s on 16 vCPUs (Intel Xeon).", "melt, quench and vibrations of the glass with PET-MAD, 6 runs (125 atoms): 1,100 to 3,054 s each on 4 vCPUs (AMD EPYC, Intel Xeon).", "r²SCAN relaxation of the glass in the DFT code, 6 runs (125 atoms): 341 to 1,145 s each on 16 vCPUs (AMD EPYC, Intel Xeon).", "levels of the glass in the DFT code, once with HSE06 and twice with dielectric-dependent PBE0, 6 runs (125 atoms): 296 to 749 s each on 16 vCPUs (AMD EPYC, Intel Xeon).", "melt and quench of the insulator on the channel with PET-MAD, 10 runs (295 atoms): 1,241 to 2,439 s each on 16 vCPUs (AMD EPYC).", "r²SCAN relaxation of the stack in the DFT code, 10 runs (391 atoms): 272 to 603 s each on 16 vCPUs (AMD EPYC, Intel Xeon)."]}